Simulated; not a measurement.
{"formula": "Cs3Nb2Se11", "space_group": "P2_1/c", "property": "orbital make-up of the electronic states", "method": {"name": "r²SCAN+rVV10, with Löwdin's projections of the states", "program": "our DFT code", "known_error": "In our tests on 61 crystals, our DFT code and VASP agreed within 0.05 eV on a centre and 1 point on a share nine times in ten, but another choice of orbitals often changes a share by 10 to 60% of itself, and typically moves a centre by 0.1 eV, or by 0.3 for an early metal's d and 0.7 for a metal's p."}, "notes": ["Our DFT code projects the states on free atoms' orbitals, made orthogonal by Löwdin's method, and our own script averages over energy, so counts and shares are approximate.", "A shell's centre is the mean energy of the middle 80% of its filled states, over all its element's atoms, and its marks are the means around their 10% and 90% points. Its count includes its share of the bonds, so a formally empty shell has one too.", "Energies are from the valence-band top, and states are counted down to −17 eV. A shell may have gaps between its marks, so its centre is a mean and needn't be a level. Weight in a distant band can pull a mark far out, and the centre too.", "The shares of the highest filled and the lowest empty state are means over any states that are degenerate with them. Those within 0.3 eV can differ, since a flatter band nearby can outweigh that state.", "The rest of the states lies in shells that aren't named, such as most elements' outer s, or in no orbital, as between the atoms. Most metals' empty p shells aren't projected on, so their neighbours' counts and shares take in part of that weight.", "The empty d shell of Cs isn't projected on, so the other atoms' shares take in part of that weight.", "These states are calculated without spin–orbit coupling, which would split Cs 5p and Se 4p.", "The remaining notes are on the crystal's structure and ground state.", "The gap in r²SCAN+rVV10 is typically 20 to 30% too narrow, by our tests."], "values": {"filled_shells": {"Cs 5p": {"electrons_per_atom": 6.0, "centre_eV": -8.24, "lower_mark_eV": -8.5, "upper_mark_eV": -8.0}, "Nb 4d": {"electrons_per_atom": 4.0, "centre_eV": null, "lower_mark_eV": null, "upper_mark_eV": -1.5}, "Se 4p": {"electrons_per_atom": 4.4, "centre_eV": -2.64, "lower_mark_eV": -5.3, "upper_mark_eV": -0.7}}, "shares_within_0.3_eV_of_the_valence_band_top_percent": {"Se 4p": 93, "Nb 4d": 4, "the rest": 4}, "shares_within_0.3_eV_of_the_conduction_band_bottom_percent": {"Se 4p": 67, "Nb 4d": 21, "the rest": 12}, "shares_of_the_highest_filled_state_percent": {"Se 4p": 94, "Nb 4d": 3, "the rest": 3}, "shares_of_the_lowest_empty_state_percent": {"Se 4p": 78, "Nb 4d": 9, "the rest": 13}}, "structure": {"cell": {"a": 12.544, "b": 8.485, "c": 20.364, "beta": 104.86}, "sites": [["Cs", "4e", 0.0074, 0.1684, 0.3388], ["Cs", "4e", 0.2359, 0.1897, 0.1211], ["Cs", "4e", 0.4543, 0.1417, 0.3576], ["Nb", "4e", 0.1993, 0.7375, 0.9959], ["Nb", "4e", 0.2861, 0.6309, 0.3411], ["Se", "4e", 0.0023, 0.1359, 0.5137], ["Se", "4e", 0.0724, 0.5124, 0.4566], ["Se", "4e", 0.1005, 0.7415, 0.846], ["Se", "4e", 0.2041, 0.6159, 0.7786], ["Se", "4e", 0.2228, 0.0849, 0.7689], ["Se", "4e", 0.2522, 0.0488, 0.4745], ["Se", "4e", 0.261, 0.7317, 0.6144], ["Se", "4e", 0.2606, 0.0116, 0.9539], ["Se", "4e", 0.377, 0.6534, 0.9617], ["Se", "4e", 0.4675, 0.7073, 0.3099], ["Se", "4e", 0.4861, 0.5547, 0.409]], "relaxed_in": "r²SCAN+rVV10", "starting_structure": "a measured one from the Crystallography Open Database"}, "ground_state": {"method": "r²SCAN+rVV10", "program": "our DFT code", "energy_above_hull_meV_per_atom": 0, "magnetic_order": "none"}, "notes_on_the_results": {"notes": ["Part of Nb 4d lies far down, among the s bands, which pull its lower mark down to −8.8 eV, and can pull its centre too, which comes out at −3.01 eV, so neither is given as a value.", "The highest energy at which Cs 5p holds most of the states is −7.96 eV, and the next band begins 2.20 eV above that."]}, "run_times": {"this_property": ["Our DFT code, r²SCAN+rVV10 single point with density of states (64 atoms, 3×3×3 k-mesh, 105-point k-mesh for the density of states): 28 min on 16 vCPUs (Intel Xeon)."]}}